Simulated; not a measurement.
{"formula": "Ra2La2NiW2O12", "space_group": "R-3m", "property": "band gap", "method": {"name": "HSE06, without phonons or spin–orbit coupling, but for the values that name the coupling", "program": "dft", "known_error": "In our tests on 44 magnetic insulators of 3d metals, HSE06 missed the measured gap, mostly an edge of absorption, by 0.7 eV on average, and was usually too wide."}, "notes": ["Excitations within a partly filled d shell can absorb light far below this gap.", "That is with the moments along c, and is only an estimate, since a magnet's band edges may be other states in the two methods.", "Coordinates of k are in the reciprocal axes of the conventional cell.", "The remaining notes are on the crystal's structure and ground state.", "Nearly all the compounds of Ra from which the hull is built are copies of like elements' compounds, so a missing competing phase is likelier than usual.", "r²SCAN+U can choose the wrong magnetic order, or give one to a crystal that really has none."], "caution": "The crystal's structure or ground state is in some doubt; see the notes after the results.", "values": {"band_gap_eV": 4.1, "gap_type": "direct", "valence_top_at": "zone-boundary point k = (0.5, 0, 0.5)", "conduction_bottom_at": "zone-boundary point k = (0.5, 0, 0.5)", "least_direct_gap_eV": 4.1, "band_gap_with_spin_orbit_eV": 4.05, "sizes_of_the_largest_moments_within_atomic_spheres_μB": {"Ni": 1.72}}, "structure": {"cell": {"a": 5.694, "c": 27.953}, "sites": [["Ra", "6c", 0, 0, 0.1327], ["La", "6c", 0, 0, 0.2948], ["Ni", "3a", 0, 0, 0], ["W", "6c", 0, 0, 0.4166], ["O", "18h", 0.1546, 0.8454, 0.6294], ["O", "18h", 0.1641, 0.8359, 0.4485]], "relaxed_in": "r²SCAN+U (U = 2.4 eV on Ni and 3 eV on W)", "starting_structure": "a guess, made by putting other elements into another crystal's structure, with its cell estimated from like compounds, by learned potentials and a fit to DFT's volumes"}, "ground_state": {"method": "r²SCAN+U", "program": "dft", "energy_above_hull_meV_per_atom": 20, "band_gap_eV": 3.23, "band_gap_with_spin_orbit_eV": 3.18, "magnetic_order": "ferromagnetic", "kind_of_order_is_decided_in_this_method": false}, "notes_on_the_results": {"notes": ["Both edges belong to the majority spin.", "The gap with spin–orbit coupling is HSE06's, less the 0.05 eV that the coupling takes from the gap in r²SCAN+U on this structure.", "The remaining notes are on the crystal's structure and ground state.", "The magnetic order is undecided, since the lowest states are too close to rank with confidence."]}, "run_times": {"this_property": ["HSE06 single point with band energies (19 atoms, 25 k-points, bands at 3 k-points, spin-polarised): 48 s on 32 vCPUs (Intel Xeon)."]}}